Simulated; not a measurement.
{"formula": "Sc3CuN", "space_group": "Pm-3m", "property": "magnetic ground state among collinear orders", "method": {"name": "r²SCAN", "program": "dft", "known_error": "On metals with no moment on V to Ni or in an f shell in our tests, it told rightly whether a magnet has a net moment or is an antiferromagnet in 4 of 7, gave moments to 7 of 18 that have no magnetic order, and made weak magnets' moments several times too large. Its competing phases and elements may have used any of our builds. Put on one zero, their energies agreed within 0.13 meV per atom in nine of ten, but about one magnetic run in fifty ended in another state."}, "notes": ["The moments are spins alone, and a site's is that within a sphere whose radius is about 0.4 of its atom's shortest bond."], "caution": "Some of these results are doubtful; see the notes after them.", "structure": {"cell": {"a": 4.365}, "sites": [["Sc", "3c", 0, 0.5, 0.5], ["Cu", "1a", 0, 0, 0], ["N", "1b", 0.5, 0.5, 0.5]], "relaxed_in": "r²SCAN", "starting_structure": "a calculated one from the Alexandria database"}, "values": {"magnetic_order": "ferromagnetic", "kind_of_order_is_decided_in_this_method": true, "net_moment_μB_per_formula_unit": 1.18, "magnetisation_T": 0.17, "site_moments_μB": {"Sc": 0.14, "Cu": 0.1, "N": -0.03}, "spin_polarisation_at_fermi_level_percent": -59, "list_of_orders": [{"order": "parallel spins", "energy_meV_per_magnetic_atom": 0}, {"order": "no moments", "energy_meV_per_magnetic_atom": 19.5}]}, "ground_state": {"method": "r²SCAN", "program": "dft", "energy_above_hull_meV_per_atom": 80}, "notes_on_the_results": {"notes": ["By their coarse meshes of k-points, the list's energies can be several meV off.", "The polarisation is averaged over about 0.1 eV, and is negative since it favours the minority spin.", "Another structure of this formula, one from OQMD in space group Imma, lies 79 meV per atom below the crystal.", "The pairs that N bridges at over 140° are Sc–N–Sc at 4.36 Å (180°). DFT often gives a metal weak moments that the real one lacks, so this one's may not be real.", "This is the lowest state found from six collinear starts. The list's distances and energies, per Sc or Cu atom, are from rougher runs with fewer k-points, on the structure relaxed from parallel spins. With the full k-points, and relaxed only where that promised a gain, the best other state lies 20 meV per Sc or Cu atom higher."]}}